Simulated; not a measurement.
{"formula": "Fe2Mo3O8", "space_group": "Cmc2_1", "property": "band gap and magnetic moments under pressure", "method": {"name": "r²SCAN+U (U = 2.5 eV on Fe and 2.7 eV on Mo), from cells of slightly less and more volume with the shape and atoms relaxed, at 0 K", "program": "dft", "known_error": "In our tests of r²SCAN on nine mostly stiff crystals without moments, the gap's dE/d ln V was on average 1.0 eV from the measured one and its dE/dP 7 meV per GPa, though a soft crystal's error per GPa can be many times that, and those tests say nothing of a magnet's slopes."}, "notes": ["The remaining notes are on the crystal's structure and ground state.", "In our tests on oxides, the gap in r²SCAN with a U missed measured ones by 0.5 eV on average, and was about as often too wide as too narrow.", "r²SCAN+U can choose the wrong magnetic order, or give one to a crystal that really has none.", "With a U, an order of the d orbitals can distort a crystal far more than it really does.", "A U works against bonds between atoms of Mo or W, and favours moments in their place: in our tests with r²SCAN, it removed the pairs of MoO₂'s measured structure, and took the real La₂Mo₂O₇ from 9 to 67 meV per atom above the hull. This crystal has such bonds, so its energy above the hull is probably too high."], "caution": "Some of these results are doubtful; see the notes after them.", "structure": {"cell": {"a": 5.778, "b": 10.014, "c": 10.13}, "sites": [["Fe", "4a", 0, 0.1684, 0], ["Fe", "4a", 0, 0.1685, 0.4403], ["Mo", "4a", 0, 0.3548, 0.7371], ["Mo", "8b", 0.2182, 0.4275, 0.2373], ["O", "4a", 0, 0.0152, 0.8528], ["O", "4a", 0, 0.1654, 0.6345], ["O", "4a", 0, 0.3333, 0.1218], ["O", "4a", 0, 0.4996, 0.3775], ["O", "8b", 0.2342, 0.2449, 0.8471], ["O", "8b", 0.2496, 0.0826, 0.1229]], "relaxed_in": "r²SCAN+U (U = 2.5 eV on Fe and 2.7 eV on Mo)", "starting_structure": "a measured one from the Crystallography Open Database"}, "values": {"gap_slope_with_pressure_meV_per_GPa": -18.0, "gap_slope_with_log_volume_eV": 3.21, "least_direct_gap_slope_with_log_volume_eV": 3.3, "log_moment_slope_with_log_volume": 0.05, "hydrostatic_bulk_modulus_GPa": 178}, "measured": ["Measured on Fe2Mo3O8 (P63mc): bulk modulus 138.4 GPa (295 K, synchrotron powder XRD in a diamond anvil cell)."], "ground_state": {"method": "r²SCAN+U", "program": "dft", "energy_above_hull_meV_per_atom": 94, "band_gap_eV": 1.56, "magnetic_order": "antiferromagnetic"}, "notes_on_the_results": {"notes": ["With 2% less and more volume (steps of 0.02 in ln V), and the shape and atoms relaxed, in the same magnetic order, the pressure changes by +3.72 and −3.40 GPa, which is a bulk modulus of 178 GPa. Each 1% of volume changes a by 0.25%, b by 0.24% and c by 0.50%.", "The r²SCAN+U gap changes by −64 meV when squeezed and by +64 meV when stretched, so dE/d ln V is 3.21 eV and dE/dP is −18.0 meV per GPa.", "The least direct gap changes by −66 meV when squeezed and by +66 meV when stretched, so its dE/d ln V is 3.30 eV and its dE/dP is −18.5 meV per GPa.", "The integral of the spin density's size, which is 0.60 μB per atom, changes by −0.10% when squeezed and by +0.11% when stretched, so d ln m/d ln V is 0.05.", "Its elastic constants didn't settle whether the structure is mechanically stable, and these results are for it with its symmetry kept.", "The remaining notes are on the crystal's structure and ground state.", "The crystal's structure is within 0.1 Å of space group P6_3mc.", "The crystal's relaxation began in space group P6_3mc with 26 atoms in the primitive cell, and didn't keep that symmetry.", "Started from a learned potential's guess instead, DFT relaxes the crystal into another form, with space group Cmc2_1 and 12.08 Å³ per atom, which is 5 meV per atom lower, and which the energy above the hull doesn't count."]}, "run_times": {"this_property": ["r²SCAN+U relaxation in a fixed cell, 6 runs (26 atoms, 144 k-points, spin-polarised): from 77 s (1 step) to 5.1 min (7 steps) on 16 vCPUs (AMD EPYC), summing to 20 min.", "r²SCAN+U single point with band energies, 3 runs (26 atoms, 144 k-points, bands at 73 k-points, spin-polarised): 85 to 98 s each on 16 vCPUs (AMD EPYC), summing to 4.7 min.", "Together these used 6.6 vCPU-hours."]}}